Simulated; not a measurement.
{"series": "Permittivity and gap: perovskite CaTiO₃ with n times 1 Sn for Ti, with its cations in a quasi-random order, stress-free", "what_changes": "the share", "about": "These values are gathered from the members' own records, and the series may have further members that aren't given here. A pair of members is compared in the methods that have both. The methods disagree on it if two put it in opposite orders, each by more than any stated margin, and it's otherwise too close to tell if one is within that margin. Signs are counted likewise. A percentage is null where the mean size is within the margin. Agreement between methods doesn't show that they're right.", "quantities": [{"quantity": "1000 over the mean static permittivity", "methods_and_checks": [{"for": ["n = 0"], "about": "DFT in VASP at 0 K, in small ordered cells, from structures that the learned potential PET-MAD proposed. Each functional has its own relaxations. A ferroelectric cell's permittivity is that of one frozen domain. So a dopant or strain that makes it more polar can lower it here, and yet raise it at room temperature, by bringing the Curie point nearer. No such permittivity has a check against measurements. Of the checks against measurements that bear on such cells, r²SCAN+rVV10 passed 2 and missed 2, as the members' records say. Undoped CaTiO₃'s permittivity in r²SCAN+rVV10 is about 290 to 590 along its axes, against a measured 170 at room temperature (quoted by Železný and others)."}, {"for": ["n = 1 in 8 formula units, Ca₈Ti₇SnO₂₄", "n = 2 in 8 formula units, Ca₈Ti₆Sn₂O₂₄", "n = 3 in 8 formula units, Ca₈Ti₅Sn₃O₂₄", "n = 4 in 8 formula units, Ca₈Ti₄Sn₄O₂₄"], "about": "DFT in VASP at 0 K, in small ordered cells, from structures that the learned potential PET-MAD proposed. Each functional has its own relaxations. A ferroelectric cell's permittivity is that of one frozen domain. So a dopant or strain that makes it more polar can lower it here, and yet raise it at room temperature, by bringing the Curie point nearer. No such permittivity has a check against measurements. Of the checks against measurements that bear on such cells, r²SCAN+rVV10 passed 2 and missed 3, as the members' records say. It missed the check of changes with doping and alloying. A doped cell is one arrangement in one shape of cell, either of which can decide the sign of a change. Undoped CaTiO₃'s permittivity in r²SCAN+rVV10 is about 290 to 590 along its axes, against a measured 170 at room temperature (quoted by Železný and others)."}, {"for": ["n = 5 in 8 formula units, Ca₈Ti₃Sn₅O₂₄", "n = 6 in 8 formula units, Ca₈Ti₂Sn₆O₂₄", "n = 7 in 8 formula units, Ca₈TiSn₇O₂₄"], "about": "DFT in VASP at 0 K, in small ordered cells, from structures that the learned potential PET-MAD proposed. Each functional has its own relaxations. A ferroelectric cell's permittivity is that of one frozen domain. So a dopant or strain that makes it more polar can lower it here, and yet raise it at room temperature, by bringing the Curie point nearer. No such permittivity has a check against measurements. Of the checks against measurements that bear on such cells, r²SCAN+rVV10 passed 2 and missed 1, as the members' records say. It missed the check of changes with doping and alloying. A doped cell is one arrangement in one shape of cell, either of which can decide the sign of a change. Undoped CaTiO₃'s permittivity in r²SCAN+rVV10 is about 290 to 590 along its axes, against a measured 170 at room temperature (quoted by Železný and others)."}], "members": [{"member": "n = 0", "note": "In PBEsol a direction is too flat to resolve, so the value may be as low as 0. Its own record lists a doubt."}, {"member": "n = 1 in 8 formula units, Ca₈Ti₇SnO₂₄", "note": "By formal charges, its ions' shifts give a polarisation in µC/cm² of 5.5 in r²SCAN+rVV10, 7.3 in PBEsol and 0.5 in the LDA. Its own record lists a doubt."}, {"member": "n = 2 in 8 formula units, Ca₈Ti₆Sn₂O₂₄", "note": "As the cell repeats, its added Sn atoms form endless rows of sites under 4 Å apart. By formal charges, its ions' shifts give a polarisation in µC/cm² of 0.4 in r²SCAN+rVV10, 0.3 in PBEsol and 1.2 in the LDA. Its own record lists a doubt."}, {"member": "n = 3 in 8 formula units, Ca₈Ti₅Sn₃O₂₄", "note": "As the cell repeats, its added Sn atoms form endless sheets of sites under 4 Å apart. By formal charges, its ions' shifts give a polarisation in µC/cm² of 4.8 in r²SCAN+rVV10, 5.5 in PBEsol and 3.3 in the LDA. Its own record lists a doubt."}, {"member": "n = 4 in 8 formula units, Ca₈Ti₄Sn₄O₂₄", "note": "As the cell repeats, its added Sn atoms form an endless network of sites under 4 Å apart. By formal charges, its ions' shifts give a polarisation in µC/cm² of 5.7 in r²SCAN+rVV10, 6.2 in PBEsol and 4.8 in the LDA. Its own record lists a doubt."}, {"member": "n = 5 in 8 formula units, Ca₈Ti₃Sn₅O₂₄", "note": "As the cell repeats, its remaining Ti atoms form endless sheets of sites under 4 Å apart. By formal charges, its ions' shifts give a polarisation in µC/cm² of 4.9 in r²SCAN+rVV10, 5.4 in PBEsol and 3.9 in the LDA. Its own record lists a doubt."}, {"member": "n = 6 in 8 formula units, Ca₈Ti₂Sn₆O₂₄", "note": "As the cell repeats, its remaining Ti atoms form endless rows of sites under 4 Å apart. By formal charges, its ions' shifts give a polarisation in µC/cm² of 4.6 in r²SCAN+rVV10, 5.1 in PBEsol and 3.8 in the LDA."}, {"member": "n = 7 in 8 formula units, Ca₈TiSn₇O₂₄"}]}, {"quantity": "the permittivity between fields of ±1 MV/cm along the most polarisable axis", "methods_and_checks": [{"for": ["n = 0"], "about": "DFT in VASP at 0 K, in small ordered cells, from structures that the learned potential PET-MAD proposed. Each functional has its own relaxations. Of the checks against measurements that bear on such cells, r²SCAN+rVV10 passed none and missed 1, as the members' records say."}, {"for": ["n = 1 in 8 formula units, Ca₈Ti₇SnO₂₄", "n = 2 in 8 formula units, Ca₈Ti₆Sn₂O₂₄", "n = 3 in 8 formula units, Ca₈Ti₅Sn₃O₂₄", "n = 4 in 8 formula units, Ca₈Ti₄Sn₄O₂₄"], "about": "DFT in VASP at 0 K, in small ordered cells, from structures that the learned potential PET-MAD proposed. Each functional has its own relaxations. Of the checks against measurements that bear on such cells, r²SCAN+rVV10 passed none and missed 1, as the members' records say. A doped cell is one arrangement in one shape of cell, either of which can decide the sign of a change."}, {"for": ["n = 5 in 8 formula units, Ca₈Ti₃Sn₅O₂₄", "n = 6 in 8 formula units, Ca₈Ti₂Sn₆O₂₄", "n = 7 in 8 formula units, Ca₈TiSn₇O₂₄"], "about": "DFT in VASP at 0 K, in small ordered cells, from structures that the learned potential PET-MAD proposed. Each functional has its own relaxations. For such cells it has no check against measurements. A doped cell is one arrangement in one shape of cell, either of which can decide the sign of a change."}], "members": [{"member": "n = 0", "note": "Its own record lists a doubt."}, {"member": "n = 1 in 8 formula units, Ca₈Ti₇SnO₂₄", "note": "Its own record lists a doubt."}, {"member": "n = 2 in 8 formula units, Ca₈Ti₆Sn₂O₂₄", "note": "As the cell repeats, its added Sn atoms form endless rows of sites under 4 Å apart. Its own record lists a doubt."}, {"member": "n = 3 in 8 formula units, Ca₈Ti₅Sn₃O₂₄", "note": "As the cell repeats, its added Sn atoms form endless sheets of sites under 4 Å apart. The field switches it in every functional. Its own record lists a doubt."}, {"member": "n = 4 in 8 formula units, Ca₈Ti₄Sn₄O₂₄", "note": "As the cell repeats, its added Sn atoms form an endless network of sites under 4 Å apart. Its own record lists a doubt."}, {"member": "n = 5 in 8 formula units, Ca₈Ti₃Sn₅O₂₄", "note": "As the cell repeats, its remaining Ti atoms form endless sheets of sites under 4 Å apart. The field switches it in r²SCAN+rVV10 and the LDA. Its own record lists a doubt."}, {"member": "n = 6 in 8 formula units, Ca₈Ti₂Sn₆O₂₄", "note": "As the cell repeats, its remaining Ti atoms form endless rows of sites under 4 Å apart."}, {"member": "n = 7 in 8 formula units, Ca₈TiSn₇O₂₄"}], "agreement": {"margin": 4.5, "all methods": {"on_each_member's_sign": {"agree": 8, "disagree": 0}, "on_each_pair's_order": {"agree": 26, "disagree": 1, "too_close_to_tell": 1}}}}, {"quantity": "the gap, in eV", "methods_and_checks": [{"for": ["n = 0"], "about": "DFT in VASP at 0 K, in small ordered cells, from structures that the learned potential PET-MAD proposed. Each functional has its own relaxations, but for the hybrids and any G₀W₀, which are on the r²SCAN+rVV10 structures. Of the checks against measurements that bear on such cells, HSE06 passed 1 and missed none, as the members' records say."}, {"for": ["n = 1 in 8 formula units, Ca₈Ti₇SnO₂₄", "n = 2 in 8 formula units, Ca₈Ti₆Sn₂O₂₄", "n = 3 in 8 formula units, Ca₈Ti₅Sn₃O₂₄", "n = 4 in 8 formula units, Ca₈Ti₄Sn₄O₂₄", "n = 5 in 8 formula units, Ca₈Ti₃Sn₅O₂₄", "n = 6 in 8 formula units, Ca₈Ti₂Sn₆O₂₄", "n = 7 in 8 formula units, Ca₈TiSn₇O₂₄"], "about": "DFT in VASP at 0 K, in small ordered cells, from structures that the learned potential PET-MAD proposed. Each functional has its own relaxations, but for the hybrids and any G₀W₀, which are on the r²SCAN+rVV10 structures. Of the checks against measurements that bear on such cells, HSE06 passed 1 and missed none, as the members' records say. A doped cell is one arrangement in one shape of cell, either of which can decide the sign of a change."}], "members": [{"member": "n = 0", "note": "Its own record lists a doubt.", "HSE06": 3.97, "dielectric-dependent hybrid": 3.86}, {"member": "n = 1 in 8 formula units, Ca₈Ti₇SnO₂₄", "note": "Its own record lists a doubt.", "HSE06": 4.1, "dielectric-dependent hybrid": 4.1}, {"member": "n = 2 in 8 formula units, Ca₈Ti₆Sn₂O₂₄", "note": "As the cell repeats, its added Sn atoms form endless rows of sites under 4 Å apart. Its own record lists a doubt.", "HSE06": 4.09, "dielectric-dependent hybrid": 4.17}, {"member": "n = 3 in 8 formula units, Ca₈Ti₅Sn₃O₂₄", "note": "As the cell repeats, its added Sn atoms form endless sheets of sites under 4 Å apart. Its own record lists a doubt.", "HSE06": 4.16, "dielectric-dependent hybrid": 4.35}, {"member": "n = 4 in 8 formula units, Ca₈Ti₄Sn₄O₂₄", "note": "As the cell repeats, its added Sn atoms form an endless network of sites under 4 Å apart. Its own record lists a doubt.", "HSE06": 4.74, "dielectric-dependent hybrid": 5.03}, {"member": "n = 5 in 8 formula units, Ca₈Ti₃Sn₅O₂₄", "note": "As the cell repeats, its remaining Ti atoms form endless sheets of sites under 4 Å apart. Its own record lists a doubt.", "HSE06": 4.78, "dielectric-dependent hybrid": 5.14}, {"member": "n = 6 in 8 formula units, Ca₈Ti₂Sn₆O₂₄", "note": "As the cell repeats, its remaining Ti atoms form endless rows of sites under 4 Å apart.", "HSE06": 4.73, "dielectric-dependent hybrid": 5.16}, {"member": "n = 7 in 8 formula units, Ca₈TiSn₇O₂₄", "HSE06": 4.62, "dielectric-dependent hybrid": 5.11}], "agreement": {"margin": 0.02, "all methods": {"on_each_member's_sign": {"agree": 8, "disagree": 0}, "on_each_pair's_order": {"agree": 22, "disagree": 5, "too_close_to_tell": 1}}}}]}